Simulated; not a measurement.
{"formula": "GdYV2O8", "space_group": "I-4m2", "property": "magnetic ordering temperature, exchange couplings and magnons", "method": {"name": "r²SCAN fit to collinear orders' energies, with a classical Monte Carlo", "program": "The DFT code and UppASD 6.0.2", "known_error": "Our tests had too few crystals with such spins to give its error."}, "notes": ["These values belong to the calculated collinear order, which may well not be the real one, and another order would have others.", "The couplings are from the energies of collinear orders, with the relaxed crystal held. 6 runs were made, in cells of up to 24 atoms. The k-meshes have 30 to 36 points.", "They are fitted to E = −Σ J e·e over pairs of unit vectors, so a positive J favours parallel spins. There are 3 couplings, out to 7.2 Å, which take in those of longer bonds. They have as many terms as there are energies, so nothing tests the fit.", "The Curie–Weiss temperature is much rougher than an ordering temperature, and can have the wrong sign where couplings compete.", "A coupling's neighbours are the number of such pairs that an atom of its first site has, on average.", "With the same couplings, quantum spins S would have mean-field and Curie–Weiss temperatures (S + 1)/S times as large as these classical ones.", "The model leaves out the spins' dipolar energy, which matters where they order at a few kelvin.", "The remaining notes are on the crystal's structure and ground state.", "In a wide-gap oxide of Ti, V, Nb, Ta, Mo or W, the gap in r²SCAN is typically 0 to 15% below the measured edge of absorption, by our tests.", "r²SCAN can choose the wrong magnetic order, or give one to a crystal that really has none."], "caution": "Some of these results are doubtful; see the notes after them.", "structure": {"cell": {"a": 7.173, "c": 6.311}, "sites": [["Gd", "2a", 0, 0, 0], ["Y", "2c", 0, 0.5, 0.25], ["V", "2b", 0, 0, 0.5], ["V", "2d", 0, 0.5, 0.75], ["O", "8i", 0.1843, 0, 0.6713], ["O", "8i", 0.318, 0, 0.0759]], "relaxed_in": "r²SCAN", "starting_structure": "a calculated one from the Materials Project"}, "values": {"mean_field_temperature_K": 0.17, "curie_weiss_temperature_K": 0.17, "model_keeps_the_order": true, "magnon_bandwidth_meV": null, "mean_spins_with_what_they_induce_μB": {"Gd": 7.0}, "chief_couplings": [{"pair": "Gd–Gd", "distance_Å": 5.97, "neighbours": 8, "J_meV": 0.01}, {"pair": "Gd–Gd", "distance_Å": 6.31, "neighbours": 2, "J_meV": -0.01}, {"pair": "Gd–Gd", "distance_Å": 7.17, "neighbours": 4, "J_meV": 0.0}]}, "ground_state": {"method": "r²SCAN", "program": "dft", "energy_above_hull_meV_per_atom": 1, "magnetic_order": "ferromagnetic", "kind_of_order_is_decided_in_this_method": false}, "notes_on_the_results": {"notes": ["All of one atom's couplings add up to: Gd +0.04 meV.", "Cooled in UppASD, the model ends in a spiral with a period of about 41 Å, under 0.01 meV per spin below this order. That gain is only 0.8% of the cooled state's energy. In that state the Gd–Gd pairs at 5.97 Å that are parallel in this order have a mean cosine of +0.89, and the Gd–Gd pairs at 6.31 Å that are parallel in this order have a mean cosine of +0.57. That is so near to this order that it counts as the same.", "Couplings that oppose this order cancel 42% of those that favour it. The Monte Carlo's figure is sensitive to errors in that share.", "Since this order isn't stable in the model, it has no magnons.", "The remaining notes are on the crystal's structure and ground state.", "The magnetic order is undecided, since the lowest states are too close to rank with confidence."]}, "run_times": {"this_property": ["r²SCAN single point, 6 runs (24 atoms, spin-polarised): from 18 s (32 k-points) to 26 s (30 k-points) on 4 vCPUs (AMD EPYC), summing to 2.2 min.", "UppASD, classical Heisenberg Monte Carlo temperature scan with the model's ground state (1 spin and 7 couplings per cell, supercells of some thousands of spins): 26 s on 16 vCPUs (AMD EPYC).", "Together these used 16 vCPU-minutes."]}}